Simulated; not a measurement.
{"material": "Pm-3m TiIr₃(111) on Fm-3m ScB₁₂(111)", "family": "joints between two conductors", "design": {"substrate": "ScB12", "film": "TiIr3", "fit": 1}, "method": "One abrupt interface between two stoichiometric slabs in vacuum, at 0 K, with the film strained to the substrate. Indices are on the axes of each space group's standard setting. Each crystal was relaxed beforehand in r²SCAN+rVV10 in VASP. The learned potential PET-MAD ranked its faces and endings, and with D3 chose the arrangement, and but for magnetic metals and some other magnets set the film's thinning and inner displacements and each slab's far face, which DFT holds as they are. r²SCAN+rVV10 in our DFT code (PAW, 480 eV, dipole correction) relaxed up to 6 Å on each side of the interface, and the same atoms of each slab alone, for up to three pairs of endings. The values are those of the pair with the highest work of separation less the cost of its two cuts, which is the potential's less what the bare slabs gain in DFT.", "check_against_measurements": {"summary": "The works were compared with published values for 30 pairs. The 6 pairs of solid elements, whose values rest on estimated surface energies, were 0.27 J/m² off (root mean square), but the 24 of a metal on a carbide, nitride or boride, mostly measured as liquid drops and then raised by 28% (the median by which the solid metals' calculated surface energies exceed their liquids' measured surface tensions), were 1.3 J/m² too high on average, and their differences hardly beat predicting none (1.15 against 1.26 J/m²). The work functions of 41 faces, nearly all of elements, were 0.31 eV off, and 0.11 eV too low on average. Works between other compounds, and the distance, are unchecked. About a fifth of the library was added after this comparison: most of its magnets, ordered alloys and semimetals, every crystal of over 24 atoms, and those with Pr, Nd or a noble gas.", "properties": {"work of separation": {"bar": "missed, with an error in a change of 1.18 J/m², against a bar of 0.45 and 1.44 for predicting no change", "least_change_taken_as_resolved": "1.45 J/m²"}, "contact potential": {"bar": "missed, with an error in a change of 0.41 eV, against a bar of 0.30 and 0.82 for predicting no change", "least_change_taken_as_resolved": "0.45 eV"}}}, "warnings": ["Nothing tests how far the two crystals would react in time, or whether this interface could be grown. Other faces, endings or oxygen contents can give very different values."], "caution": "Some of these results are doubtful; see the notes after them.", "substrate": {"formula": "ScB12", "space_group": "Fm-3m", "lattice_lengths_A": [7.398, 7.398, 7.398], "face": "(111)", "cells_in_the_ending": 1, "outer_planes_before_relaxing": "B₃, Sc at 0.7 Å, B₃ at 1.4 Å, B₆ at 2.8 Å", "on_the_relaxed_bare_face": "each element's outermost atom lies at a depth of 0.0 Å for B and 0.7 Å for Sc", "bare_work_function_eV": 5.24}, "film": {"formula": "TiIr3", "space_group": "Pm-3m", "lattice_lengths_A": [3.841, 3.841, 3.841], "face": "(111)", "cells_in_the_ending": 1, "outer_planes_before_relaxing": "TiIr₃, TiIr₃ at 2.2 Å", "on_the_relaxed_bare_face": "each element's outermost atom lies at a depth of 0.0 Å for Ir and 0.0 Å for Ti", "note": "The lattice lengths are the unstrained crystal's, and the bare levels the strained film's.", "bare_work_function_eV": 5.28}, "fit": "1 cell of TiIr₃(111) on 1 of ScB₁₂(111), with [01-1] along [10-1], in 23.7 Å² and 63 atoms; the film is strained by −3.7% and −3.7% in the plane and +1.5% along its normal", "values": {"work_of_separation_J_per_m2": 6.07, "shortest_distance_across_A": 2.18, "contact_potential_eV": 0.05}, "standard_errors": {"work_of_separation_J_per_m2": 0.01, "contact_potential_eV": 0.41, "shortest_distance_across_A": 0.01}, "definitions": {"work_of_separation_J_per_m2": "The energy to part the interface into two relaxed slabs, with the film still strained.", "shortest_distance_across_A": "The shortest distance between an atom of the substrate and one of the film.", "contact_potential_eV": "The film's work function less the substrate's, on the bare faces that join.", "standard_errors": "Rough allowances for tied endings, a field in a slab, charge in r²SCAN's bands or a semimetal's gap on the k-mesh. They aren't statistical, and leave out the method's own error."}, "search": ["the learned potential PET-MAD, with D3's dispersion, relaxed 32 placings of 2 pairs of endings, and has a work of separation of 6.29 J/m² for this one", "ScB₁₂ ends, before relaxing and in one cell of its face, in B₃, Sc at 0.7 Å, B₃ at 1.4 Å, B₆ at 2.8 Å", "TiIr₃ ends, before relaxing and in one cell of its face, in TiIr₃, TiIr₃ at 2.2 Å"], "other_endings": ["in the same DFT with ScB₁₂ ending in B₆, B₃ at 1.4 Å, Sc at 2.1 Å, B₃ at 2.8 Å, which ranks 0.02 J/m² behind: contact potential −0.78 eV and work of separation 6.05 J/m², with a bare work function of 6.06 eV for ScB₁₂ and Ir–B nearest across (its joined cell's furthest atom, of B, moved 0.42 Å)", "another pair of endings ties with the first, in this ranking or in the potential's alone, so its values could have come first"], "bonding": "shortest distance across 2.18 Å (Ir–B, the film's atom first); contacts within 1.17 times their covalent radii and 0.7 Å of both atoms' shortest: Ir–B 25.3 per nm² at 2.18–2.19 Å, Ti–B 12.7 per nm² at 2.65–2.66 Å", "structure": {"cell_A": [[5.231, 0.0, 0.0], [-2.616, 4.531, 0.0], [0.0, 0.0, 38.4]], "symbols": "B B B B B B B B B Sc B B B B B B B B B B B B Sc B B B B B B B B B B B B Sc B B B Ti Ir Ir Ir Ti Ir Ir Ir Ti Ir Ir Ir Ti Ir Ir Ir Ti Ir Ir Ir Ti Ir Ir Ir", "substrate_atoms": 39, "positions_from_the_learned_potential_A": [[3.2, 2.82, 7.27], [1.44, 2.69, 7.32], [4.05, 1.32, 7.25], [0.44, 4.41, 7.31], [0.52, 1.29, 6.95], [-1.23, 4.32, 6.95], [-0.86, 3.6, 8.57], [0.04, 1.99, 8.57], [0.87, 3.52, 8.7], [2.6, 1.5, 9.43], [-1.72, 4.04, 9.99], [0.0, 1.03, 9.99], [1.75, 4.02, 10.03], [3.46, -0.0, 11.45], [1.77, -0.0, 11.45], [1.73, 3.0, 11.45], [0.89, 1.53, 11.45], [-1.73, 3.0, 11.45], [-0.89, 1.53, 11.45], [4.35, 0.51, 12.89], [2.62, 3.51, 12.89], [0.89, 0.51, 12.89], [0.0, 3.02, 13.58], [3.5, 1.01, 14.26], [2.62, 2.53, 14.26], [1.73, 1.0, 14.27], [0.83, 1.49, 15.72], [-0.86, 1.49, 15.72], [-0.9, 4.49, 15.71], [-1.74, 3.03, 15.71], [0.86, 4.49, 15.68], [1.7, 3.02, 15.68], [1.74, 2.02, 17.14], [2.62, 0.49, 17.14], [3.49, 2.01, 17.16], [2.61, 4.51, 17.72], [0.89, 2.51, 18.52], [-0.0, 4.04, 18.51], [-0.88, 2.51, 18.52], [0.0, 0.0, 31.35], [0.0, 4.52, 31.45], [-1.29, 2.27, 31.45], [1.3, 2.27, 31.45], [-0.0, 3.02, 29.28], [2.62, 3.02, 29.23], [1.31, 0.76, 29.23], [3.92, 0.76, 29.23], [2.62, 1.51, 26.99], [0.0, 1.51, 26.99], [1.31, 3.77, 26.99], [-1.31, 3.77, 26.99], [0.0, 0.0, 24.76], [2.62, 0.0, 24.75], [-1.31, 2.27, 24.75], [1.31, 2.26, 24.75], [0.0, 3.02, 22.51], [2.62, 3.02, 22.49], [1.31, 0.76, 22.49], [3.92, 0.76, 22.49], [2.62, 1.51, 20.21], [0.01, 1.49, 20.24], [1.33, 3.79, 20.24], [-1.32, 3.79, 20.24]], "relaxed_positions_A": [[3.2, 2.82, 7.27], [1.44, 2.69, 7.32], [4.05, 1.32, 7.25], [0.44, 4.41, 7.31], [0.52, 1.29, 6.95], [-1.23, 4.32, 6.95], [-0.86, 3.6, 8.57], [0.04, 1.99, 8.57], [0.87, 3.52, 8.7], [2.6, 1.5, 9.43], [-1.72, 4.04, 9.99], [0.0, 1.03, 9.99], [1.75, 4.02, 10.03], [3.46, 0.0, 11.45], [1.77, 0.0, 11.45], [1.73, 3.0, 11.45], [0.89, 1.53, 11.45], [-1.73, 3.0, 11.45], [-0.89, 1.53, 11.45], [4.35, 0.51, 12.89], [2.62, 3.51, 12.89], [0.89, 0.51, 12.89], [0.0, 3.02, 13.58], [3.5, 1.01, 14.26], [2.62, 2.54, 14.26], [1.72, 1.0, 14.27], [0.82, 1.51, 15.71], [-0.87, 1.51, 15.72], [-0.92, 4.52, 15.74], [-1.76, 3.05, 15.74], [0.85, 4.5, 15.69], [1.69, 3.04, 15.68], [1.74, 2.02, 17.14], [2.63, 0.5, 17.16], [3.49, 2.02, 17.17], [2.58, 4.55, 17.75], [0.88, 2.52, 18.52], [0.01, 4.03, 18.53], [-0.87, 2.52, 18.53], [0.02, -0.01, 31.39], [0.03, 4.51, 31.49], [-1.27, 2.26, 31.49], [1.32, 2.26, 31.5], [0.02, 3.01, 29.32], [2.64, 3.01, 29.27], [1.34, 0.75, 29.27], [3.94, 0.75, 29.27], [2.64, 1.5, 27.03], [0.02, 1.5, 27.03], [1.33, 3.76, 27.03], [-1.28, 3.76, 27.03], [0.02, -0.01, 24.78], [2.63, -0.01, 24.78], [-1.29, 2.26, 24.78], [1.32, 2.26, 24.77], [0.01, 3.02, 22.5], [2.63, 3.01, 22.52], [1.33, 0.76, 22.52], [3.93, 0.75, 22.52], [2.62, 1.51, 20.26], [0.01, 1.5, 20.25], [1.33, 3.78, 20.25], [-1.31, 3.78, 20.26]], "largest_force_eV_per_A": 0.06}, "notes_on_the_results": {"warnings": ["ScB₁₂ has few states at its Fermi level, which its faces, strain or doping can therefore move, and it's calculated without spin–orbit coupling."]}, "run_times": ["structure search with the learned potential PET-MAD and D3 (63 atoms): 164 s on 16 vCPUs (Intel Xeon).", "r²SCAN+rVV10 relaxation of a slab in our DFT code, 5 runs (24 to 63 atoms): 50 to 324 s each on 16 vCPUs (Intel Xeon).", "r²SCAN+rVV10 single point of a slab in our DFT code, 2 runs (63 atoms): 202 to 271 s each on 60 vCPUs (Intel Xeon).", "r²SCAN+rVV10 single point of a slab in our DFT code, 3 runs (24 to 39 atoms): 85 to 200 s each on 16 vCPUs (Intel Xeon)."]}